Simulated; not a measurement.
{"formula": "YGa2Sb", "space_group": "P4/mmm", "property": "Bader charges", "method": {"name": "r²SCAN, with Bader's analysis of the density", "program": "our DFT code", "known_error": "In our tests on over 100 crystals, our DFT code's and VASP's mean charges of an element differed by 0.01 e in the median, and by about 0.3 e at most, in perchlorates, where our DFT code's match a calculation with all the electrons."}, "notes": ["A Bader charge is not an oxidation state: in a salt it's usually smaller, and in an alloy it also counts how the atoms share the space.", "Our own script averages the atoms' charges, and gives any maximum of the density on a bond between two like atoms of a non-metal or metalloid to those atoms.", "Electrons between the atoms, as in an electride, count as an atom's unless the density has a maximum there.", "The values leave out spin–orbit coupling."], "structure": {"cell": {"a": 4.505, "c": 4.329}, "sites": [["Y", "1a", 0, 0, 0], ["Ga", "2e", 0, 0.5, 0.5], ["Sb", "1c", 0.5, 0.5, 0]], "relaxed_in": "r²SCAN", "starting_structure": "a calculated one from the Alexandria database"}, "values": {"mean_charges_e": {"Y": 1.58, "Ga": -0.37, "Sb": -0.84}, "mean_basin_volumes_Å3": {"Y": 16.0, "Ga": 21.3, "Sb": 29.3}}, "ground_state": {"method": "r²SCAN", "program": "our DFT code", "energy_above_hull_meV_per_atom": 192, "magnetic_order": "none"}, "run_times": {"this_property": ["Our DFT code, r²SCAN single point with Bader charges (4 atoms, 2,420 k-points): 16 s on 4 vCPUs (AMD EPYC)."]}}